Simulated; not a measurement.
{"formula": "Y6P2Te3Se", "space_group": "C2/m", "property": "relaxed structure and formation energy", "method": {"name": "r²SCAN+rVV10", "program": "dft"}, "notes": ["A learned potential took the relaxation's first steps, and DFT finished it. No distortion of lower symmetry was looked for, except any that an order of spins or orbitals brings, so the crystal may be unstable against one.", "The values with spin–orbit coupling rest on a further run, with no atom moved. All the others leave it out.", "The hull is built from a list of measured and predicted phases of these elements, in the same method. Most of those were relaxed by a learned potential and then loosely by DFT, which in a few left the potential's cell as it was.", "In our tests the cohesive energies of 22 transition metals missed by 0.4 eV per atom on average, and a compound carries its elements' errors in proportion.", "The states at the Fermi level are averaged over about 0.1 eV.", "A label such as Y1 counts that element's sites, in the structure's order.", "Our list of phases has no other structure of this formula, so none was compared."], "values": {"formation_energy_eV_per_atom": -1.833, "energy_above_hull_meV_per_atom": 8, "cohesive_energy_eV_per_atom": 5.45, "band_gap_eV": 0.0, "states_at_fermi_level_per_eV_per_atom": 0.32, "unenhanced_sommerfeld_coefficient_mJ_per_K2_per_mol_of_atoms": 0.75, "density_g_per_cm3": 5.65, "volume_Å3_per_atom": 25.9, "magnetic_order": "none", "formation_energy_with_spin_orbit_eV_per_atom": -1.829, "band_gap_with_spin_orbit_eV": 0.0, "states_at_fermi_level_with_spin_orbit_per_eV_per_atom": 0.32, "dimensions_of_bonding": 3, "is_polar": false, "nearest_neighbours_Å": {"Y–P": 2.73, "Y–Se": 2.87, "Y–Te": 3.07}, "neighbours": {"Y1": "2 P at 2.77 Å, 1 Se at 2.94 Å and 3 Te (1 at 3.08 and 2 at 3.15 Å) [YP₂SeTe₃ octahedron, angles 82 to 96°]", "Y2": "3 P (1 at 2.77 and 2 at 2.80 Å) and 3 Te (1 at 3.15 and 2 at 3.16 Å) [YP₃Te₃ octahedron, angles 81 to 95°]", "Y3": "1 P at 2.73 Å, 2 Se at 2.87 Å and 3 Te (2 at 3.07 and 1 at 3.14 Å) [YPSe₂Te₃ octahedron, angles 83 to 95°]", "P": "6 Y (1 at 2.73, 3 at 2.77 and 2 at 2.80 Å)", "Te1": "6 Y (4 at 3.07 and 2 at 3.15 Å)", "Te2": "6 Y at 3.08 to 3.16 Å", "Se": "6 Y (4 at 2.87 and 2 at 2.94 Å)"}, "shortest_distances_of_other_pairs_Å": {"Y–Y": 3.73}, "lowest_mixture_of_other_formulas": [{"formula": "Y2PTe", "space_group": "P6_3/mmc", "share_of_atoms": 0.667, "formation_energy_eV_per_atom": -1.838, "structure_is_by_analogy": true}, {"formula": "Y2TeSe", "space_group": "P6_3/mmc", "share_of_atoms": 0.333, "formation_energy_eV_per_atom": -1.85, "structure_is_by_analogy": true}], "energy_above_that_mixture_meV_per_atom": 8}, "structure": {"cell": {"a": 18.402, "b": 4.127, "c": 8.48, "beta": 105.18}, "sites": [["Y", "4i", 0.1654, 0, 0.6156], ["Y", "4i", 0.1766, 0, 0.0614], ["Y", "4i", 0.4863, 0, 0.258], ["P", "4i", 0.3325, 0, 0.1658], ["Te", "2a", 0, 0, 0], ["Te", "4i", 0.3373, 0, 0.666], ["Se", "2c", 0, 0, 0.5]], "relaxed_in": "r²SCAN+rVV10", "before_relaxation": {"source": "a calculated one from the Alexandria database", "space_group": "C2/m", "cell": {"a": 18.516, "b": 4.145, "c": 8.533, "beta": 105.37}, "sites": [["Y", "4i", 0.1659, 0, 0.6168], ["Y", "4i", 0.1768, 0, 0.0609], ["Y", "4i", 0.4856, 0, 0.2578], ["P", "4i", 0.3322, 0, 0.1654], ["Te", "2a", 0, 0, 0], ["Te", "4i", 0.3374, 0, 0.6662], ["Se", "2c", 0, 0, 0.5]]}}, "notes_on_the_results": {"notes": ["Through its 2 P, 3 Te and 1 Se, Y1 shares edges with 12 Y, and corners with 6 Y (Y–P/Se/Te–Y 175 to 180°). Through its 3 P and 3 Te, Y2 shares edges with 12 Y, and corners with 6 Y (Y–P/Te–Y 175 to 180°). Through its 1 P, 3 Te and 2 Se, Y3 shares edges with 12 Y, and corners with 6 Y (Y–P/Se/Te–Y 176 to 180°).", "The formation energy is relative to hcp Y (ferromagnetic in r²SCAN+rVV10, unlike the real metal; the moments lower that metal by about 40 meV per Y atom), black P (measured enthalpies usually start from red P or else from white P, which lies higher), trigonal Te and trigonal Se.", "The relaxed crystal is itself among the listed phases, one from Alexandria.", "No lower state came from starting with parallel spins."], "on_the_method": {"known_error": "On compounds with a large volume per atom in our tests, it missed measured formation enthalpies by 0.06 eV per atom and volumes by 1.7% on average. Its competing phases and elements may have used any of our builds. Put on one zero, their energies agreed within 0.13 meV per atom in nine of ten, but about one magnetic run in fifty ended in another state."}}, "run_times": {"relaxation_and_ground_state": ["The learned potential PET-MAD, first guess at the structure, which DFT may not use (12 atoms): 11 s on 4 vCPUs (Intel Xeon).", "r²SCAN+rVV10 single point (12 atoms, 36 k-points, spin-polarised): 18 s on 4 vCPUs (AMD EPYC).", "r²SCAN+rVV10 single point, 4 runs (12 atoms): from 8 s (120 k-points, light settings) to 17 s (288 k-points) on 16 vCPUs (AMD EPYC), summing to 46 s.", "r²SCAN+rVV10 relaxation (12 atoms, 135 k-points, 5 steps): 17 s on 16 vCPUs (AMD EPYC).", "r²SCAN+rVV10 single point with band energies (12 atoms, 160 k-points, bands at 225 k-points): 18 s on 16 vCPUs (AMD EPYC).", "r²SCAN+rVV10 single point with density of states (12 atoms, 80 k-points, 640-point k-mesh for the density of states): 14 s on 16 vCPUs (AMD EPYC).", "r²SCAN+rVV10+SOC single point with density of states (12 atoms, 80 k-points, 640-point k-mesh for the density of states): 68 s on 16 vCPUs (AMD EPYC).", "Together these used 45 vCPU-minutes."]}}